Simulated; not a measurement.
{"formula": "WB2", "space_group": "P6_3/mmc", "property": "relaxed structure and ground state", "method": {"name": "r²SCAN0", "program": "dft", "in_general": "The crystal is relaxed with density functional theory in a plane-wave PAW code, using r²SCAN0, a hybrid of r²SCAN with a quarter of exact exchange, with spin. DFT starts from a learned potential's guess (PET-MAD or PET-OMat) where that lies near the starting structure, and from the starting structure too where the guess goes far. A few collinear magnetic orders are tried wherever a moment survives, and the relaxation keeps the starting symmetry unless such an order lowers it. All this is at 0 K, for perfectly ordered crystals, without zero-point energy, spin–orbit coupling, a Hubbard U or long-range dispersion forces. Here r²SCAN relaxes each crystal first and searches its magnetic orders. r²SCAN0 then relaxes it again on a coarser k-mesh, and its energy is corrected to the usual mesh by the change that r²SCAN shows between the two. In HSE06, where we tested it, that leaves an error of about 2 meV per atom in an insulator, and up to 20 in a metal. Where both functionals give a crystal no moments and a gap of over 0.15 eV, and r²SCAN shows that the coarser mesh displaces its structure, that is corrected in the same way.", "caveats": ["This compound was long called W₂B₅, but is now known to be W₂B₄."]}, "notes": ["r²SCAN0 began from r²SCAN's result, and ran on a coarser k-mesh. Its energy is corrected to the usual mesh by the change that r²SCAN shows between the two, which in a metal leaves it uncertain by 5 to 20 meV per atom."], "values": {"volume_Å3_per_atom": 9.0, "density_g_per_cm3": 12.64, "formation_energy_eV_per_atom": -0.329, "band_gap_eV": 0.0, "magnetic_order": "none"}, "structure": {"cell": {"a": 3.004, "c": 13.818}, "sites": [["W", "4f", "1/3", "2/3", 0.6365], ["B", "2b", 0, 0, 0.25], ["B", "2c", "1/3", "2/3", 0.25], ["B", "4f", "1/3", "2/3", 0.0242]], "relaxed_in": "r²SCAN0", "starting_structure": "a calculated one from the Materials Project", "before_relaxation": {"space_group": "P6_3/mmc", "cell": {"a": 3.015, "c": 13.957}, "sites": [["W", "4f", "1/3", "2/3", 0.6356], ["B", "2b", 0, 0, 0.25], ["B", "2c", "1/3", "2/3", 0.25], ["B", "4f", "1/3", "2/3", 0.0233]]}}, "measured": ["Measured at an unlisted temperature: a = 2.983 Å and c = 13.879 Å (Arkiv foer Kemi 30, 115, 1969; COD 1510852). The relaxed volume is 1.0% larger. In the measured cell, the relaxed fractional coordinates put every atom within 0.02 Å of its measured place."], "notes_on_the_results": {"notes": ["Relaxed WB₂: space group P6_3/mmc, 12 atoms in the primitive cell, 9.00 Å³ per atom, 12.64 g/cm³", "Neighbours: W has 10 B (1 at 2.22, 3 at 2.33 and 6 at 2.34 Å) and 7 W (6 at 3.00 and 1 at 3.14 Å). B1 has 3 B at 1.73 Å and 6 W at 2.34 Å. B2 has 3 B at 1.73 Å and 6 W at 2.34 Å. B3 has 3 B at 1.86 Å and 4 W (1 at 2.22 and 3 at 2.33 Å).", "Formation energy: −0.329 eV per atom, from bcc W (space group Im-3m) and α-rhombohedral B (space group R-3m).", "Magnetism: no moments. No lower state with moments came from a search in r²SCAN, or from a start with high spins in r²SCAN0.", "r²SCAN had relaxed the crystal to 9.13 Å³ per atom.", "Band gap (r²SCAN0): none, so it is a metal."]}, "run_times": {"this_calculation": ["The learned potential PET-MAD, first guess at the structure, which DFT may not use (12 atoms): 14 s on 4 vCPUs (Intel Xeon).", "r²SCAN single point, 7 runs (12 atoms): from 3 s (128 k-points) to 7 s (1,024 k-points) on 4 vCPUs (AMD EPYC), summing to 38 s.", "r²SCAN relaxation, 2 runs (12 atoms): 5 s (1,024 k-points, 5 steps) and 10 s (432 k-points, 6 steps) on 16 vCPUs.", "r²SCAN0 single point, 3 runs (12 atoms, 128 k-points): from 17 s to 2.7 min (spin-polarised) on 16 vCPUs (AMD EPYC), summing to 4.5 min.", "r²SCAN0 relaxation (12 atoms, 128 k-points, 6 steps): 67 s on 16 vCPUs (AMD EPYC).", "Together these used 97 vCPU-minutes."]}}